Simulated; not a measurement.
{"formula": "LiCuGa2Te4", "space_group": "I-4", "property": "relaxed structure and formation energy", "method": {"name": "r²SCAN+rVV10", "program": "dft", "known_error": "On compounds with a large volume per atom in our tests, it missed measured formation enthalpies by 0.06 eV per atom and volumes by 1.7% on average. Its competing phases and elements may have used any of our builds. Put on one zero, their energies agreed within 0.13 meV per atom in nine of ten, but about one magnetic run in fifty ended in another state."}, "notes": ["A learned potential took the relaxation's first steps, and DFT finished it. No distortion of lower symmetry was looked for, except any that an order of spins or orbitals brings, so the crystal may be unstable against one.", "The values with spin–orbit coupling rest on a further run, with no atom moved. All the others leave it out.", "The hull is built from a list of measured and predicted phases of these elements, in the same method. Most of those were relaxed by a learned potential and then loosely by DFT, which in a few left the potential's cell as it was.", "In our tests the cohesive energies of 22 transition metals missed by 0.4 eV per atom on average, and a compound carries its elements' errors in proportion.", "A label such as Ga1 counts that element's sites, in the structure's order.", "The formation energy is relative to bcc Li, fcc Cu, α-Ga and trigonal Te.", "Our list of phases has no other structure of this formula, so none was compared.", "r²SCAN+rVV10 puts Cu's and Ag's filled d levels too high, so such a compound's gap is typically 0.6 to 1.1 eV too narrow, and can close.", "With spin–orbit coupling a gap in r²SCAN+rVV10 is usually too narrow, so it needn't be nearer the real one than the gap without."], "values": {"formation_energy_eV_per_atom": -0.508, "energy_above_hull_meV_per_atom": 10, "cohesive_energy_eV_per_atom": 3.24, "band_gap_eV": 1.24, "gap_is_direct": false, "least_direct_gap_eV": 1.28, "density_g_per_cm3": 5.35, "volume_Å3_per_atom": 27.96, "magnetic_order": "none", "formation_energy_with_spin_orbit_eV_per_atom": -0.501, "band_gap_with_spin_orbit_eV": 1.05, "least_direct_gap_with_spin_orbit_eV": 1.09, "dimensions_of_bonding": 3, "is_polar": false, "nearest_neighbours_Å": {"Cu–Te": 2.58, "Ga–Te": 2.63, "Li–Te": 2.68}, "neighbours": {"Li": "4 Te at 2.68 Å [LiTe₄ tetrahedron]", "Cu": "4 Te at 2.58 Å [CuTe₄ tetrahedron]", "Ga1": "4 Te at 2.63 Å [GaTe₄ tetrahedron]", "Ga2": "4 Te at 2.64 Å [GaTe₄ tetrahedron]", "Te": "1 Cu at 2.58 Å, 2 Ga at 2.63 and 2.64 Å and 1 Li at 2.68 Å"}, "lowest_mixture_of_other_formulas": [{"formula": "CuGaTe2", "space_group": "I-42d", "share_of_atoms": 0.5, "formation_energy_eV_per_atom": -0.32, "structure_is_from": "the Materials Project"}, {"formula": "LiGaTe2", "space_group": "I-42d", "share_of_atoms": 0.5, "formation_energy_eV_per_atom": -0.716, "structure_is_from": "the Materials Project"}], "energy_above_that_mixture_meV_per_atom": 10}, "structure": {"cell": {"a": 6.113, "c": 11.971}, "sites": [["Li", "2a", 0, 0, 0], ["Cu", "2c", 0, 0.5, 0.25], ["Ga", "2b", 0, 0, 0.5], ["Ga", "2d", 0, 0.5, 0.75], ["Te", "8g", 0.2421, 0.2506, 0.3718]], "relaxed_in": "r²SCAN+rVV10", "before_relaxation": {"source": "a calculated one, made by putting other elements into a structure from the Materials Project or the Crystallography Open Database and relaxing it with the learned potential PET-OMat", "space_group": "I-4", "cell": {"a": 6.182, "c": 12.244}, "sites": [["Li", "2a", 0, 0, 0], ["Cu", "2c", 0, 0.5, 0.25], ["Ga", "2b", 0, 0, 0.5], ["Ga", "2d", 0, 0.5, 0.75], ["Te", "8g", 0.242, 0.2521, 0.3718]]}}, "notes_on_the_results": {"notes": ["Through its 4 Te, Li shares corners with 4 Cu and 8 Ga. Through its 4 Te, Cu shares corners with 4 Li and 8 Ga. Through its 4 Te, each Ga shares corners with 4 Li, 4 Cu and 4 Ga (Ga–Te–Ga 109°).", "No moments survive from a start with parallel spins.", "The band gap is indirect, from Γ to the zone-boundary point k = (0.5, 0.5, 0). The least direct gap lies at Γ. Here k is in the reciprocal axes of the conventional cell."]}, "run_times": {"relaxation_and_ground_state": ["The learned potential PET-MAD, first guess at the structure, which DFT may not use (8 atoms): 11 s on 4 vCPUs (AMD EPYC).", "r²SCAN+rVV10 single point, 2 runs (8 atoms): 7 s (32 k-points) and 24 s (36 k-points, spin-polarised) on 4 vCPUs.", "r²SCAN+rVV10 single point (8 atoms, 200 k-points): 21 s on 16 vCPUs (Intel Xeon).", "r²SCAN+rVV10 relaxation (8 atoms, 36 k-points, 5 steps): 9 s on 4 vCPUs (Intel Xeon 6975P-C).", "r²SCAN+rVV10 single point with band energies, 2 runs (8 atoms, 4×4×4 k-mesh): 11 s (bands at 23 k-points) and 30 s (bands at 62 k-points) on 4 vCPUs (Intel Xeon).", "r²SCAN+rVV10+SOC single point with band energies (8 atoms, 32 k-points, bands at 8 k-points): 17 s on 4 vCPUs (Intel Xeon).", "r²SCAN+rVV10+SOC single point with band energies (8 atoms, 32 k-points, with a search for the band edges over many further k-points): 15 s on 16 vCPUs (AMD EPYC).", "Together these used 17 vCPU-minutes."]}}